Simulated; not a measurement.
{"film": "amorphous Ga–Zn oxide (Ga:Zn = 1:1)", "defect": "one added H", "method": "Plane-wave PAW DFT in VASP 6.6.1, with the potentials In_d, Ga_d_GW, Zn, O and H, at 450 eV, in a periodic amorphous cell of about 72 metal atoms, made self-consistent at the one k-point (¼, ¼, ¼). Each run begins with a rough one in PBEsol, which in a charged cell gives a BRMIX warning, as it starts from neutral atoms. Every run is a single point at a structure that r²SCAN relaxed in our DFT code, in a cell that a learned potential had quenched. A defect's structure is a minimum from a search about one site. It needn't be the lowest there, nor its charge the stable one. The cell has one defect for about 100 O, and a uniform background cancels any charge. Its O are matched to the perfect film's by the least movement, which also names any vacant site, and a distance from the defect is from the nearest of that site and its H. r²SCAN and LAK are meta-GGAs, and HSE06 is a screened hybrid. A shift is a core electron's binding energy, as XPS sees it, less its element's mean in the perfect cell. An initial-state shift has no hole, and is that of the depth of r²SCAN's 1s level, for the metals too. A shift with the hole comes from the cost in total energy of taking an electron from one atom's O 1s, In 3d, Ga 2p or Zn 2p shell and out of the cell, while the valence electrons relax, without spin, and the atoms and the other core electrons are held. That cost less the 1s level's depth is set against its mean over eight O, or two atoms of that metal, drawn at random from the perfect cell, and the difference is added to the initial-state shift. A defect's cell is aligned with the perfect one on the levels of the half of the atoms that lie furthest from the defect. The atoms described are any hydroxyl's O, the nearest metal to any H on metal and, where electrons are trapped, the nearby metal or pair of metals whose spheres gain most s electrons in r²SCAN. Beside an H, those must also match the metals that hold the electrons in our DFT code. If that leaves no O or no metal, the most changed one is added, which is that within 4 Å whose 1s level the defect moves most, up or down. In, Ga and Zn count as bonded to O within 2.65, 2.35 and 2.5 Å, and to H within 2.45, 2.2 and 2.25, and H to O within 1.3.", "film's_making": "The film is modelled by 8 cubic, periodic and stoichiometric cells of 162 atoms, with no surface and no hydrogen of their own. A learned potential cooled each from a melt, at 10 K/ps from 1,900 to 700 K, at no pressure. r²SCAN relaxed the cells to zero pressure, though a cube keeps a shear stress of about 1 GPa, and aged them: it put a vacancy (neutral, and +2) or a proton at each O, or a hydride beside each metal atom, relaxed, undid that and relaxed again, and kept any form that was over 0.04 eV lower with no O–O or metal–metal bond. A wider search can still find lower ones. A sputtered or ALD film isn't made so, and its structure may differ.", "known_errors": "An initial-state shift can have the wrong sign beside a defect: in our first 450 or so defects, r²SCAN's hole added 0.4 to 1.0 eV at a hydroxyl, and took 0.3 to 1.0 eV from a metal with trapped electrons, 0.2 ± 0.1 from a hydride's metal and 0.1 ± 0.2 from an O beside a vacancy. Beside a charged defect that was alone, with no free carriers, the shifts would be roughly 0.2 eV higher for each positive charge and lower for each negative one, which can be 100% of them, and that isn't added. The few drawn atoms leave the zero of the shifts with a hole unsure by about 0.04 eV, or 8% of a shift of 0.5 eV. In five defects' cells, a cutoff of 600 eV or four k-points moved r²SCAN's shifts by at most 0.01 eV, or 2% of their mean size. Between gases, such shifts were within about 5% of those of PySCF with all electrons, though each metal had only two or three gases. No larger cell was tried, and no second code has repeated a film.", "lab_check": "Against hydroxyls' measured O 1s shifts in eight crystalline hydroxides and oxyhydroxides, r²SCAN's were 14% (0.16 eV) off on average, mostly too small, which passes our bar of 25%. LAK's and HSE06's were 12% off. In amorphous InGaZnO₄, ZnGa₂O₄ and ZnAl₂O₄, seven separations of O 1s from a metal's line, less the same in that metal's own oxide, were 92% (0.23 eV) off in r²SCAN, which misses that bar, though the sources themselves scatter by 0.1 to 0.3 eV. The shifts of metal–metal bonds in GaSe and InSe had the right sign and were 33% too small, but are too few for a test. No shift at a vacancy or a hydride was checked.", "series": "XPS shifts: added H atoms in amorphous Ga–Zn oxide (Ga:Zn = 1:1)", "cell": {"name": "cell 3, site 128", "atoms_with_no_defect": "Ga36 Zn36 O90", "side_Å": 12.71, "film's_density_g/cm³": 5.17}, "charge": "−1", "hydrogen_is": "a hydroxyl", "atoms_within_4_Å_of_the_defect_or_described_below,_by_their_numbers_in_this_cell,_xyz_in_Å": "H 162: 0.00 0.00 0.00; O 124: 0.70 -0.06 0.69; O 101: -0.86 0.50 -1.42; Zn 66: -1.65 1.43 0.18; Zn 52: 0.82 -2.15 0.36; Ga 33: 0.41 -0.47 -2.36; Ga 4: 1.43 1.80 0.95; Zn 54: -0.35 -0.35 2.52; O 103: -1.99 0.23 1.70; O 112: 1.22 -1.84 -1.54; O 128: -0.25 2.76 0.81; O 118: 0.46 1.39 2.96; O 131: 2.25 2.41 -0.69; Ga 24: -1.46 -3.00 0.52; O 150: 2.97 0.87 1.61; O 80: -2.43 -2.38 -1.07; Zn 55: -2.25 0.39 -2.74; O 153: 1.53 0.66 -3.32; O 94: 3.12 -2.11 0.32; O 84: -0.92 -1.45 -3.41; Ga 26: 2.02 2.24 -2.48; Ga 3: 3.88 -0.38 0.67", "about_this_form": ["Its H is bonded as at charge +1, and metals nearby trap the two further electrons. Except in Ga-rich films with no In, such forms nearly always lie over their site's form at +1 in HSE06, even with the Fermi level at the conduction edge.", "The film doesn't go back once this defect is undone, so its changes include a lasting rearrangement."], "atoms": [{"line": "O 1s of atom 124", "is": "a hydroxyl's O", "neighbours_(and_how_many_O_each_metal_has)": "Ga at 2.02 Å (6 O), Zn at 2.11 Å (3 O), Zn at 2.12 Å (4 O); H at 0.983 Å", "from_the_defect_Å": 0.98, "in_the_perfect_film": "Ga at 1.84 Å (5 O), Ga at 1.88 Å (4 O), Zn at 1.96 Å (4 O)", "moved_from_there_Å": 1.02, "initial-state_shift_in_r²SCAN_eV": 0.66, "of_which_the_change_from_the_perfect_film_eV": 1.5, "shift_with_the_hole_eV": {"r²SCAN": 0.94, "LAK": 1.04, "HSE06": 0.95}}, {"line": "Ga 2p of atom 24", "is": "a metal with a share of the trapped electrons", "neighbours": "O at 1.86, 1.92 and 1.96 Å; nearest metal Zn at 2.44 Å", "from_the_defect_Å": 3.38, "in_the_perfect_film": "O at 1.83, 1.83, 1.86 and 1.88 Å; nearest metal Ga at 3.04 Å", "moved_from_there_Å": 0.34, "s_electrons_gained_in_r²SCAN": 0.11, "initial-state_shift_in_r²SCAN_eV": -0.09, "of_which_the_change_from_the_perfect_film_eV": 0.07, "shift_with_the_hole_eV": {"r²SCAN": -0.43, "LAK": -0.48, "HSE06": -0.48}}, {"line": "Zn 2p of atom 52", "is": "a metal with a share of the trapped electrons", "neighbours": "O at 1.97, 2.11 and 2.30 Å; nearest metal Ga at 2.44 Å", "from_the_defect_Å": 2.33, "in_the_perfect_film": "O at 1.87, 1.96, 2.01 and 2.08 Å; nearest metal Ga at 2.76 Å", "moved_from_there_Å": 0.64, "s_electrons_gained_in_r²SCAN": 0.09, "initial-state_shift_in_r²SCAN_eV": 1.07, "of_which_the_change_from_the_perfect_film_eV": 0.96, "shift_with_the_hole_eV": {"r²SCAN": 0.68, "LAK": 0.68, "HSE06": 0.65}}], "other_atoms_within_4_Å": {"columns": "the atom (and its neighbours), its distance from the defect in Å, its initial-state shift in r²SCAN, and the change in that from the perfect film, in eV", "rows": ["O 101 (GaZn2) 1.73 0.13 0.52", "Zn 66 (4 O, was 3 O) 2.19 -0.09 -0.71", "Ga 33 (4 O) 2.44 0.56 0.64", "Ga 4 (6 O, was 5 O) 2.49 0.03 0.30", "Zn 54 (4 O) 2.56 0.35 0.18", "O 103 (GaZn3, was GaZn2) 2.63 -0.42 -0.34", "O 112 (Ga2Zn) 2.70 -0.13 0.34", "O 128 (GaZn3) 2.88 0.01 -0.29", "O 118 (Ga2Zn2, was GaZn2) 3.30 -0.01 -0.15", "O 131 (Ga3, was Ga3Zn) 3.37 -0.16 -0.01", "O 150 (Ga2Zn) 3.49 -0.29 0.00", "O 80 (Ga2Zn) 3.57 -0.07 -0.10", "Zn 55 (4 O) 3.57 0.80 0.77", "O 153 (Ga2Zn) 3.71 0.69 0.31", "O 94 (Ga3Zn) 3.78 0.87 -0.19", "O 84 (Ga3Zn, was Ga2Zn) 3.81 1.28 0.76", "Ga 26 (4 O) 3.90 0.28 -0.01", "Ga 3 (4 O) 3.96 0.23 -0.03"]}, "initial-state_shifts_in_r²SCAN_of_the_cell's_89_O_other_than_a_hydroxyl's": {"mean_change_from_the_perfect_film_of_the_11_within_4_Å_eV": 0.08, "greatest_eV": {"here": 1.28, "at_the_same_sites_in_the_perfect_film": 1.06}, "number_over_+0.8_eV": {"here": 5, "at_the_same_sites_in_the_perfect_film": 5}}, "rough_addition_to_the_shifts_beside_the_defect_if_it_were_alone,_with_no_background_or_free_carriers,_as_a_point_charge_in_the_film's_calculated_static_permittivity_eV": -0.25, "mean_seconds_for_one_hole_on_16_vCPUs,_with_the_last_two_starting_from_r²SCAN's_orbitals": {"the start in PBEsol": 346, "r²SCAN": 364, "LAK": 388, "HSE06": 2848}, "run_times": ["r²SCAN ground state, with core levels and field gradients, in VASP, 2 runs (162 to 163 atoms): 385 to 636 s each on 16 vCPUs (AMD EPYC, Intel Xeon).", "single points with a core hole in r²SCAN, then LAK, then HSE06, in VASP, 3 runs (163 atoms): 3,449 to 4,917 s each on 16 vCPUs (AMD EPYC).", "LAK ground state, with core levels and field gradients, in VASP (163 atoms): 570 s on 16 vCPUs (AMD EPYC).", "HSE06 ground state, with core levels and field gradients, in VASP (163 atoms): 2,580 s on 16 vCPUs (Intel Xeon)."]}